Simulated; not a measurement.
{"material": "amorphous Zr₀.₈Mg₀.₂O₁.₈ on monolayer MoS₂", "family": "amorphous insulators on monolayer channels", "design": {"channel": "MoS2", "host": "Zr", "guest": "Mg", "share": 0.2, "nitrogen": 0}, "what": "one periodic stack of amorphous Zr₀.₈Mg₀.₂O₁.₈ and monolayer MoS₂, with two interfaces", "formula": "Mg8Mo12Zr32H8O76S24", "method": "A stack is periodic, with one perfect trigonal prismatic sheet of 12 formula units between the two faces of a film of the insulator. The film was melted and quenched alone by the learned potential PET-MAD, with every mass set to 25 u, and four hydrogens on each face, which extra anions balance (two H₂O in an oxide). Restraints kept it within 21 Å, the anions apart, and each hydrogen on an anion near its face. That potential, with D3's dispersion, laid the sheet on the film and set the stack's height. Then r²SCAN+rVV10 relaxed its atoms for up to about eight steps at Γ, and r²SCAN at one other k-point lined up the sheet and the film's middle by the potentials at their atoms. The insulator's edges are medians over 6 cells of the glass alone, which PET-MAD quenched and r²SCAN relaxed. They are from PBE0 with 1/ε∞ of exact exchange, in one snapshot of PET-MAD's zero-point and 300 K vibrations. The sheet is cut from the 2H crystal, as r²SCAN+rVV10 relaxes that. Its edges are the free sheet's in HSE06, each moved as spin–orbit coupling moves r²SCAN's. The code is our DFT code, but for the crystal, the spin–orbit shifts and the glass's ε∞, which are VASP's.", "check_against_measurements": {"summary": "This method failed its check, against 20 barriers for holes by photoemission on MoS₂ and WS₂ of one or more layers. A change of insulator was 1.31 eV off (root mean square), where 0.5 was allowed and predicting no change gives 1.28. The values were 1.0 eV off, and the worst, one each of TiO₂ and ZnO, 2.5 eV. Three changes of channel on silica were 0.95 eV off, against 0.57. Six conduction edges by internal photoemission were from 0.4 eV too low to 1.4 eV too high. These figures are from before hydrogen was tethered to the anions in the melt. The channel's gap, which the barrier for electrons subtracts, is unchecked, as are the density, the permittivity and the bonds.", "properties": {}}, "caveats": ["The barriers rest on the dipoles of the film's faces, which the potential and the assumed amount of hydrogen set, and the standard errors leave that out. The potential feels no long-range field, and nothing keeps a film unpolarised. So a stack's barriers are for the film's middle, between faces whose own can differ by 2 eV. An insulator that is grown on a sheet may meet it quite differently, and its screening of the sheet's gap isn't included.", "A stack has a gap if r²SCAN gives it over 0.3 eV at its one k-point. The others are averaged in, and the mean is unsound if they are the majority.", "By our own rule, a cell is partly crystallised if its cations' strongest Bragg peak is over half a perfect crystal's. Glassy ones have 0.15 to 0.4 of it, and some lie between.", "The hybrid's gaps of these glasses can miss those of real films by about 2 eV either way. Silica's is 9.9 eV against a measured 8.9 (Afanas'ev and Stesmans, 2000).", "The quick quench leaves defects in some films, such as molecules of water, or silicon with under four anions."], "against_photoemission": "This very pair wasn't compared. In the check's ZrO₂ on monolayer MoS₂, the barrier for holes is 1.51 eV below one group's measured value. In the check's ZrO₂ on multilayer MoS₂, the barrier for holes is 0.23 eV above one group's measured value. Those two groups' measurements conflict by about 1.7 eV, once the calculated change with thickness is allowed for. This design may miss by another amount.", "this_stack": {"electron_barrier_ev": 2.643, "hole_barrier_ev": 1.145, "r2scan_gap_at_one_k_point_ev": 2.051}, "mean_of_all_stacks": {"electron_barrier_ev": 2.257, "hole_barrier_ev": 1.531, "percent_with_a_gap": 100.0}, "partly_crystallised": false, "strongest_bragg_peak_of_the_cations": 0.257, "closest_pair_across_without_hydrogen": {"atoms": "S–O", "angstrom": 2.59}, "hydrogens_on_no_anion": 0, "oxygens_with_two_or_more_hydrogens": 1, "quench_ps": 15.0, "structure_from_learned_potential": {"lattice_angstrom": [[11.0, 0.0, 0.0], [-5.5, 9.526, 0.0], [0.0, 0.0, 24.416]], "sites_fractional": [["Mo", 0.1642, 0.6664, 0.0558], ["S", 0.8329, 0.3333, 0.9923], ["S", 0.831, 0.3347, 0.1197], ["Mo", 0.3317, 0.9994, 0.0546], ["S", 0.9991, 0.666, 0.9913], ["S", 0.9976, 0.6671, 0.1188], ["Mo", 0.165, 0.1676, 0.0553], ["S", 0.8305, 0.8337, 0.992], ["S", 0.8328, 0.833, 0.1193], ["Mo", 0.3296, 0.497, 0.0576], ["S", 0.9986, 0.1687, 0.9929], ["S", 0.9995, 0.1671, 0.1201], ["Mo", 0.496, 0.831, 0.0564], ["S", 0.1647, 0.4986, 0.9931], ["S", 0.1633, 0.5005, 0.1206], ["Mo", 0.4966, 0.3319, 0.055], ["S", 0.1645, 0.0002, 0.9911], ["S", 0.1635, 0.9989, 0.1168], ["Mo", 0.6642, 0.6668, 0.0559], ["S", 0.3308, 0.3337, 0.9921], ["S", 0.3315, 0.3304, 0.1199], ["Mo", 0.8341, 0.0007, 0.0565], ["S", 0.4935, 0.6619, 0.9945], ["S", 0.4983, 0.6664, 0.1206], ["Mo", 0.6651, 0.169, 0.0559], ["S", 0.3318, 0.8312, 0.9918], ["S", 0.3302, 0.8336, 0.1195], ["Mo", 0.8329, 0.5004, 0.055], ["S", 0.499, 0.1669, 0.9913], ["S", 0.4967, 0.1665, 0.1189], ["Mo", 0.9973, 0.8317, 0.0546], ["S", 0.6645, 0.5009, 0.9912], ["S", 0.6646, 0.4993, 0.1184], ["Mo", 0.998, 0.3332, 0.0568], ["S", 0.6657, 0.0006, 0.9941], ["S", 0.6651, 0.0011, 0.1194], ["O", 0.5931, 0.7443, 0.6014], ["Zr", 0.6714, 0.7148, 0.78], ["O", 0.8102, 0.3274, 0.4199], ["Zr", 0.0525, 0.688, 0.3746], ["O", 0.533, 0.4487, 0.2581], ["Zr", 0.0622, 0.1495, 0.8157], ["O", 0.0685, 0.5736, 0.8325], ["O", 0.6837, 0.7425, 0.3582], ["O", 0.3666, 0.446, 0.3745], ["O", 0.7813, 0.4052, 0.7523], ["Zr", 0.9119, 0.0519, 0.5074], ["O", 0.873, 0.8861, 0.4566], ["O", 0.4377, 0.157, 0.3351], ["O", 0.5207, 0.3199, 0.8431], ["O", 0.9911, 0.5414, 0.3197], ["O", 0.2231, 0.2822, 0.7372], ["Zr", 0.7254, 0.99, 0.8767], ["Zr", 0.9374, 0.7606, 0.4989], ["Zr", 0.4951, 0.8624, 0.6078], ["O", 0.3491, 0.6689, 0.6508], ["O", 0.8453, 0.3205, 0.551], ["O", 0.1201, 0.5919, 0.4342], ["O", 0.1503, 0.5296, 0.7423], ["Zr", 0.1953, 0.9616, 0.6003], ["O", 0.772, 0.4526, 0.6216], ["O", 0.8, 0.4533, 0.8582], ["Mg", 0.2389, 0.2879, 0.5384], ["Zr", 0.6657, 0.4344, 0.6911], ["Zr", 0.6008, 0.2204, 0.3998], ["Zr", 0.8933, 0.5949, 0.7927], ["Zr", 0.3398, 0.2759, 0.6638], ["Zr", 0.6652, 0.2692, 0.8205], ["O", 0.4777, 0.8081, 0.4246], ["O", 0.8919, 0.5488, 0.5031], ["Zr", 0.4662, 0.058, 0.7032], ["O", 0.2382, 0.2156, 0.3145], ["Mg", 0.6648, 0.517, 0.8788], ["O", 0.6771, 0.1392, 0.8734], ["O", 0.2639, 0.0609, 0.6847], ["O", 0.3441, 0.8838, 0.7443], ["O", 0.5968, 0.3992, 0.3877], ["O", 0.6998, 0.8249, 0.7013], ["O", 0.4404, 0.7253, 0.3241], ["O", 0.929, 0.0588, 0.877], ["O", 0.3232, 0.9638, 0.5253], ["Mg", 0.7079, 0.5001, 0.4552], ["Zr", 0.513, 0.6466, 0.401], ["Mg", 0.8371, 0.1589, 0.3921], ["Zr", 0.8856, 0.8671, 0.375], ["O", 0.0389, 0.4327, 0.6355], ["O", 0.4188, 0.7947, 0.5279], ["O", 0.1495, 0.0365, 0.3949], ["O", 0.5944, 0.0563, 0.5661], ["O", 0.5418, 0.2261, 0.6427], ["O", 0.5899, 0.8006, 0.9029], ["Zr", 0.4035, 0.3907, 0.7997], ["O", 0.1353, 0.8283, 0.4493], ["O", 0.5385, 0.5713, 0.8439], ["O", 0.7639, 0.6244, 0.73], ["Zr", 0.2532, 0.0451, 0.4676], ["O", 0.6016, 0.4157, 0.5308], ["O", 0.2541, 0.8476, 0.3417], ["Zr", 0.0732, 0.9288, 0.7247], ["Zr", 0.5457, 0.9915, 0.4887], ["Zr", 0.2193, 0.7364, 0.5004], ["O", 0.8984, 0.1698, 0.6741], ["O", 0.8389, 0.0143, 0.5787], ["O", 0.5972, 0.6116, 0.4668], ["Zr", 0.5685, 0.5745, 0.5517], ["Mg", 0.2327, 0.5056, 0.598], ["Zr", 0.217, 0.01, 0.3145], ["O", 0.8081, 0.6926, 0.833], ["O", 0.2023, 0.3342, 0.6381], ["O", 0.0626, 0.7565, 0.7561], ["O", 0.2632, 0.2366, 0.462], ["Mg", 0.5152, 0.644, 0.6731], ["O", 0.2911, 0.1733, 0.5867], ["O", 0.481, 0.3009, 0.7337], ["O", 0.0875, 0.7594, 0.5554], ["O", 0.9434, 0.0716, 0.3631], ["O", 0.1273, 0.5468, 0.5392], ["O", 0.1825, 0.0456, 0.7987], ["O", 0.2323, 0.3157, 0.8452], ["O", 0.7501, 0.0578, 0.4662], ["Mg", 0.9292, 0.2308, 0.5987], ["O", 0.3638, 0.488, 0.5482], ["O", 0.8785, 0.6735, 0.414], ["O", 0.0821, 0.9868, 0.5222], ["O", 0.3377, 0.9038, 0.6347], ["O", 0.239, 0.9972, 0.2374], ["Zr", 0.4539, 0.9026, 0.3586], ["Zr", 0.9709, 0.5503, 0.5936], ["O", 0.0139, 0.8326, 0.3254], ["O", 0.0134, 0.9129, 0.6434], ["Zr", 0.6432, 0.2756, 0.5669], ["O", 0.5812, 0.2, 0.4836], ["O", 0.6885, 0.9089, 0.8013], ["Zr", 0.7616, 0.0322, 0.7281], ["O", 0.9435, 0.9871, 0.753], ["O", 0.5216, 0.4734, 0.6424], ["Zr", 0.0774, 0.3376, 0.7075], ["O", 0.4837, 0.5659, 0.746], ["O", 0.423, 0.0134, 0.4237], ["O", 0.8, 0.7202, 0.5588], ["O", 0.951, 0.2245, 0.7759], ["O", 0.5967, 0.9879, 0.6723], ["O", 0.6444, 0.0808, 0.3568], ["O", 0.6303, 0.1249, 0.7577], ["O", 0.0435, 0.2575, 0.5287], ["Zr", 0.9747, 0.4034, 0.4773], ["Zr", 0.4505, 0.3508, 0.3254], ["Zr", 0.219, 0.7121, 0.7018], ["O", 0.0319, 0.2948, 0.4227], ["Zr", 0.1595, 0.2322, 0.3907], ["O", 0.0646, 0.6883, 0.654], ["Mg", 0.8088, 0.8481, 0.6224], ["H", 0.569, 0.472, 0.2215], ["H", 0.2233, 0.9898, 0.1985], ["H", 0.9666, 0.5144, 0.2823], ["H", 0.4408, 0.6893, 0.2884], ["H", 0.2239, 0.0074, 0.8228], ["H", 0.5509, 0.7092, 0.8845], ["H", 0.1148, 0.5507, 0.8013], ["H", 0.0268, 0.4952, 0.8574]]}, "structure_after_r2scan": {"lattice_angstrom": [[11.0, 0.0, 0.0], [-5.5, 9.526, 0.0], [0.0, 0.0, 24.416]], "sites_fractional": [["Mo", 0.1483, 0.6628, 0.0545], ["S", 0.816, 0.3293, 0.9906], ["S", 0.8137, 0.3304, 0.1191], ["Mo", 0.3157, 0.9957, 0.0535], ["S", 0.9824, 0.6621, 0.9898], ["S", 0.9813, 0.6626, 0.1181], ["Mo", 0.1483, 0.1633, 0.0543], ["S", 0.8144, 0.8294, 0.9905], ["S", 0.815, 0.8286, 0.1185], ["Mo", 0.3136, 0.494, 0.0563], ["S", 0.9822, 0.1652, 0.9917], ["S", 0.9824, 0.1626, 0.1193], ["Mo", 0.4807, 0.8276, 0.0547], ["S", 0.1479, 0.4945, 0.9914], ["S", 0.1473, 0.4969, 0.1196], ["Mo", 0.48, 0.328, 0.0538], ["S", 0.1478, 0.9962, 0.9897], ["S", 0.1474, 0.9949, 0.1163], ["Mo", 0.6471, 0.6633, 0.0544], ["S", 0.3138, 0.3299, 0.9904], ["S", 0.3149, 0.3268, 0.1191], ["Mo", 0.8163, 0.9963, 0.0551], ["S", 0.4764, 0.6578, 0.9922], ["S", 0.4816, 0.6625, 0.1195], ["Mo", 0.6486, 0.1642, 0.0547], ["S", 0.3154, 0.828, 0.99], ["S", 0.3148, 0.8299, 0.1183], ["Mo", 0.8158, 0.4961, 0.054], ["S", 0.4823, 0.1627, 0.9897], ["S", 0.4803, 0.1623, 0.1181], ["Mo", 0.9806, 0.828, 0.0538], ["S", 0.6482, 0.4969, 0.9898], ["S", 0.6476, 0.4954, 0.1174], ["Mo", 0.9807, 0.3295, 0.0558], ["S", 0.6491, 0.997, 0.9921], ["S", 0.6482, 0.9961, 0.1185], ["O", 0.5983, 0.745, 0.6015], ["Zr", 0.676, 0.7145, 0.7792], ["O", 0.8147, 0.3307, 0.4201], ["Zr", 0.0598, 0.6919, 0.3753], ["O", 0.5414, 0.4519, 0.258], ["Zr", 0.0677, 0.1515, 0.8155], ["O", 0.0741, 0.575, 0.8331], ["O", 0.6852, 0.744, 0.3587], ["O", 0.3712, 0.4434, 0.375], ["O", 0.7861, 0.4062, 0.7527], ["Zr", 0.9197, 0.0536, 0.5076], ["O", 0.8783, 0.8873, 0.4565], ["O", 0.4454, 0.1585, 0.3337], ["O", 0.527, 0.3199, 0.8426], ["O", 0.0052, 0.5497, 0.3186], ["O", 0.2268, 0.2821, 0.7377], ["Zr", 0.7307, 0.9901, 0.8757], ["Zr", 0.9425, 0.7617, 0.4988], ["Zr", 0.5015, 0.8642, 0.6082], ["O", 0.3551, 0.6714, 0.6512], ["O", 0.8501, 0.3236, 0.5504], ["O", 0.1278, 0.5956, 0.4341], ["O", 0.1546, 0.5305, 0.742], ["Zr", 0.2015, 0.9625, 0.6006], ["O", 0.777, 0.4539, 0.622], ["O", 0.8065, 0.4547, 0.8588], ["Mg", 0.2437, 0.2909, 0.5396], ["Zr", 0.6693, 0.4343, 0.6911], ["Zr", 0.6065, 0.22, 0.3997], ["Zr", 0.8994, 0.5961, 0.7925], ["Zr", 0.3438, 0.276, 0.6642], ["Zr", 0.6728, 0.27, 0.8213], ["O", 0.4921, 0.8143, 0.4263], ["O", 0.8998, 0.552, 0.5023], ["Zr", 0.4716, 0.059, 0.7035], ["O", 0.2452, 0.2177, 0.3141], ["Mg", 0.6704, 0.5182, 0.8773], ["O", 0.685, 0.1414, 0.8751], ["O", 0.2677, 0.0605, 0.6851], ["O", 0.3499, 0.886, 0.745], ["O", 0.6007, 0.398, 0.3877], ["O", 0.7049, 0.8253, 0.7016], ["O", 0.4274, 0.7115, 0.3287], ["O", 0.9336, 0.0596, 0.8769], ["O", 0.3289, 0.967, 0.526], ["Mg", 0.7141, 0.4997, 0.4549], ["Zr", 0.5163, 0.6458, 0.4023], ["Mg", 0.844, 0.1604, 0.3921], ["Zr", 0.8872, 0.8664, 0.3751], ["O", 0.0426, 0.4339, 0.6356], ["O", 0.4237, 0.7975, 0.5284], ["O", 0.1621, 0.0429, 0.3948], ["O", 0.6023, 0.0578, 0.5664], ["O", 0.5472, 0.2272, 0.6435], ["O", 0.6018, 0.8007, 0.9053], ["Zr", 0.4085, 0.3911, 0.7999], ["O", 0.1407, 0.8313, 0.4493], ["O", 0.5425, 0.5717, 0.8443], ["O", 0.7709, 0.6257, 0.7298], ["Zr", 0.2589, 0.0479, 0.4682], ["O", 0.6081, 0.4168, 0.5312], ["O", 0.2607, 0.8492, 0.3413], ["Zr", 0.0755, 0.9281, 0.7243], ["Zr", 0.5541, 0.9935, 0.489], ["Zr", 0.225, 0.739, 0.5007], ["O", 0.9027, 0.171, 0.6739], ["O", 0.8444, 0.0151, 0.5786], ["O", 0.6045, 0.6124, 0.4672], ["Zr", 0.5738, 0.575, 0.5519], ["Mg", 0.2382, 0.5089, 0.5986], ["Zr", 0.2236, 0.0121, 0.3153], ["O", 0.813, 0.6935, 0.8324], ["O", 0.208, 0.3364, 0.638], ["O", 0.0682, 0.7564, 0.7556], ["O", 0.2661, 0.2384, 0.4634], ["Mg", 0.5189, 0.6434, 0.6729], ["O", 0.2964, 0.1749, 0.5872], ["O", 0.4843, 0.3006, 0.7336], ["O", 0.0926, 0.7618, 0.5553], ["O", 0.95, 0.0717, 0.364], ["O", 0.1329, 0.5497, 0.5394], ["O", 0.1812, 0.0415, 0.7992], ["O", 0.2382, 0.315, 0.8462], ["O", 0.7592, 0.0632, 0.4668], ["Mg", 0.9319, 0.2321, 0.5982], ["O", 0.3694, 0.4914, 0.5483], ["O", 0.8833, 0.6751, 0.4136], ["O", 0.0873, 0.9886, 0.5222], ["O", 0.3449, 0.9063, 0.6351], ["O", 0.2395, 0.0013, 0.2369], ["Zr", 0.4594, 0.9021, 0.3596], ["Zr", 0.9756, 0.5526, 0.5935], ["O", 0.0211, 0.8372, 0.3266], ["O", 0.0182, 0.9138, 0.6431], ["Zr", 0.6481, 0.2763, 0.5671], ["O", 0.5855, 0.1999, 0.4838], ["O", 0.6915, 0.9076, 0.8014], ["Zr", 0.7668, 0.0336, 0.7279], ["O", 0.9484, 0.9903, 0.7524], ["O", 0.5263, 0.4737, 0.6423], ["Zr", 0.0823, 0.3392, 0.7071], ["O", 0.4897, 0.5647, 0.7455], ["O", 0.4288, 0.0129, 0.4234], ["O", 0.8061, 0.7195, 0.5592], ["O", 0.9561, 0.227, 0.7764], ["O", 0.6023, 0.9889, 0.6729], ["O", 0.6505, 0.0811, 0.3571], ["O", 0.6361, 0.1257, 0.7585], ["O", 0.048, 0.2603, 0.5281], ["Zr", 0.9815, 0.4057, 0.4771], ["Zr", 0.4572, 0.3511, 0.3247], ["Zr", 0.2242, 0.7143, 0.7026], ["O", 0.0401, 0.3011, 0.421], ["Zr", 0.1684, 0.2373, 0.391], ["O", 0.0726, 0.6921, 0.6535], ["Mg", 0.8141, 0.8484, 0.6222], ["H", 0.5845, 0.4867, 0.223], ["H", 0.212, 0.002, 0.1996], ["H", 0.9666, 0.5106, 0.2836], ["H", 0.3533, 0.6393, 0.3071], ["H", 0.24, 0.0183, 0.8206], ["H", 0.5618, 0.7098, 0.8863], ["H", 0.121, 0.5512, 0.8026], ["H", 0.0318, 0.4969, 0.8583]]}, "definitions": "The barrier for holes is the channel's valence edge less the insulator's, and that for electrons is the insulator's conduction edge less the channel's. By our own rule, the glass's valence edge passes over one filled level for every 20 anions, which in oxides usually puts it 0.2 to 0.7 eV under the highest, and with nitrogen can put it further. Its conduction edge passes over up to as many empty levels that are spread over fewer than ten atoms.", "run_times": ["r²SCAN and HSE06 on the channel in our DFT code, 2 runs (3 to 12 atoms): 8 to 30 s each on 16 vCPUs (AMD EPYC, Intel Xeon).", "melt, quench and vibrations of the glass with PET-MAD, 6 runs (98 atoms): 1,348 to 2,539 s each on 4 vCPUs (AMD EPYC).", "r²SCAN relaxation of the glass in our DFT code, 6 runs (98 atoms): 128 to 372 s each on 16 vCPUs (AMD EPYC, Intel Xeon).", "levels of the glass in our DFT code, once with HSE06 and twice with dielectric-dependent PBE0, 6 runs (98 atoms): 221 to 658 s each on 16 vCPUs (AMD EPYC, Intel Xeon).", "melt and quench of the film with PET-MAD, 16 runs (124 atoms): 1,217 to 3,455 s each on 4 vCPUs (AMD EPYC, Intel Xeon).", "relaxation of the sheet on the film with PET-MAD and D3, 16 runs (160 atoms): 345 to 771 s each on 4 vCPUs (AMD EPYC, Intel Xeon).", "r²SCAN+rVV10 relaxation of the stack in our DFT code, 16 runs (160 atoms): 58 to 186 s each on 16 vCPUs (AMD EPYC, Intel Xeon)."]}